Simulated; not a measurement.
{"formula": "LaPd3", "space_group": "Pm-3m", "property": "shifts of the vibrations at Γ with pressure", "method": {"name": "harmonic modes at Γ, from force constants by perturbation theory in r²SCAN, in cells with 2% less and more volume, with the shape and atoms relaxed", "program": "The DFT code, with our own scripts for the modes and their slopes", "known_error": "In our only test on a metal, Sb, the slope was nearly twice the measured one, while in 14 insulators without moments, half of 62 measured slopes, all under 10 cm⁻¹ per GPa, were met within 0.4."}, "notes": ["A Grüneisen parameter is −d ln ν/d ln V, and a slope is that times the frequency over the bulk modulus, both at zero pressure and 0 K.", "In our tests, two codes' Grüneisen parameters differed by up to 0.15 for lines above 170 cm⁻¹, and mostly by up to 0.4 for those from 90 to 150, and none under 90 was compared. For a line near 90 cm⁻¹ that pressure softens fast, they were −5.9 and −4.4.", "In our tests on 20 non-magnetic metals in r²SCAN, 1.5 times the k-points along each axis changed the highest line's Grüneisen parameter by 3% or less in 18, and by 10 and 14% in the other two.", "The k-points can move a metal's low modes far: in our tests a denser mesh raised one by half in one metal, and made a large imaginary one real in another."], "caution": "Some of these results are doubtful; see the notes after them.", "structure": {"cell": {"a": 4.201}, "sites": [["La", "1a", 0, 0, 0], ["Pd", "3c", 0, 0.5, 0.5]], "relaxed_in": "r²SCAN", "starting_structure": "a measured one from the Crystallography Open Database"}, "values": {"highest_mode_slope_cm-1_per_GPa": 3.3, "highest_mode_gruneisen_parameter": 2.6, "least_gruneisen_parameter_of_modes_from_50_cm-1": 2.2, "modes": [{"frequency_cm-1": 94, "symmetry": "T1u", "allowed_in": "infrared", "gruneisen_parameter": 2.8, "slope_cm-1_per_GPa": 2.2, "kinetic_energy_and_motion": "Pd 65%, La 35%"}, {"frequency_cm-1": 118, "symmetry": "T2u", "allowed_in": "neither Raman nor infrared", "gruneisen_parameter": 2.2, "slope_cm-1_per_GPa": 2.2, "kinetic_energy_and_motion": "Pd 100%"}, {"frequency_cm-1": 150, "symmetry": "T1u", "allowed_in": "infrared", "gruneisen_parameter": 2.6, "slope_cm-1_per_GPa": 3.3, "kinetic_energy_and_motion": "Pd 66%, La 34%"}], "bulk_modulus_GPa": 119}, "ground_state": {"method": "r²SCAN", "program": "dft", "energy_above_hull_meV_per_atom": 0, "magnetic_order": "none"}, "notes_on_the_results": {"notes": ["If it's really a metal, free electrons largely hide the infrared lines.", "A separate calculation of its harmonic spectrum, by frozen waves, found no imaginary mode at its own wavevectors.", "The remaining notes are on the crystal's structure and ground state.", "Learned potentials relaxed some other structures of this formula and put them higher, and DFT didn't calculate them, so one may still be lower."]}, "run_times": {"this_property": ["r²SCAN relaxation in a fixed cell, 3 runs (4 atoms, 2,916 k-points, 1 step): 11 to 12 s each on 4 vCPUs (AMD EPYC), summing to 34 s.", "r²SCAN DFPT Γ-point phonons with their ground state, 3 runs (4 atoms, 2,916 k-points): 2.5 to 2.7 min each on 16 vCPUs (AMD EPYC), summing to 7.7 min.", "Together these used 2.1 vCPU-hours."]}}